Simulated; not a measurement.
{"material": "amorphous SiO₂/largely crystalline HfO₂ with an oxide layer of 75% Ho and 25% Gd", "family": "dipole layers between amorphous silica and largely crystalline hafnia", "design": {"dopant": "Ho", "codopant": "Gd", "share": 25}, "added_cations_1e14_per_cm2": {"Gd": 1.81, "Ho": 5.44}, "method": "Learned potentials made this structure. NEP89 quenched the two films, and PET-MAD relaxed them, and then, with every mass set to 25 u, melted the middle of the stack at 5000 K, held it at 3200 K for 4.5 ps, cooled it to 1400 K in 9 ps and then to 100 K, and relaxed it. r²SCAN in VASP at 420 eV (PAW, Γ point, dipole correction) then relaxed it for up to 12 steps, towards 0.12 eV/Å. Atoms tagged 0 stayed where the potentials put them, and those tagged 2 moved as one body. A threshold shift is the vacuum step of a blank, which is the same stack with a layer of HfO₂, less this stack's. The learned potential is poor for open 4f shells, so it melted Y in place of Gd, and only the DFT relaxation tells the two apart. There Gd is trivalent, with its 4f electrons held in the core, so their levels are left out of the gap. The learned potential is poor for open 4f shells, so it melted Y in place of Ho, and only the DFT relaxation tells the two apart. There Ho is trivalent, with its 4f electrons held in the core, so their levels are left out of the gap. Our DFT code has no PAW file of Eu, Gd or Yb with 4f in the core, so VASP calculated these cells. The undoped ones are our DFT code's.", "check_against_measurements": "This method missed its check: for six elements, differences between mean shifts were 0.32 V off, where 0.25 was allowed and predicting no change gives 0.44. That supports a large change's direction, and not its size. The other quantities are unchecked. Measured with Gd alone, in other stacks: about −0.35 V from a cap of unknown dose, though +0.11 V without the gate's silicon overlayer (Caraveo-Frescas et al., Applied Physics Letters, 2012). No measured shift was compared for Ho.", "limits": "There is no silicon channel, gate metal or fixed charge, and the layer was put at the interface by hand. The potentials have no explicit long-range electrostatics. PET-MAD's energies favour large dipoles more than r²SCAN's do, so it probably exaggerates differences between layers. The slab's free faces can set its gap. The melt's height is fixed by an assumed volume for each oxide, which the added thickness mostly repeats.", "note": "This is one small glass. Its step scatters from glass to glass by 0.6 to 1.2 V, depending on the layer, so only the mean of many is a prediction. A state's shares are of its weight inside VASP's PAW spheres, and another division would give other shares.", "caution": "Some of these results are doubtful; see the notes after them.", "zero_of_the_shifts": "The blank only adds HfO₂ to HfO₂, which should shift nothing, yet its vacuum step lies 0.26 ± 0.05 V from that of the stack with no layer, for an unknown cause. So the zero of these shifts is unsure by about that much, and those from the blank were mostly more negative than the measured ones. This layer's mean shift is negative from the blank and positive from the stack with no layer, so the calculation doesn't show which way it moves a threshold.", "threshold_shift_of_all_cells_V": {"mean": -0.245, "standard_error": 0.076, "cells": 127, "mean_from_the_stack_with_no_layer": 0.015}, "r2SCAN": {"vacuum_step_hafnia_less_silica_eV": -0.512, "slab_gap_eV": 4.428, "highest_filled_state_shares": {"O": 0.95, "Si": 0.0, "Hf": 0.05, "Ho": 0.0, "Gd": 0.0}, "lowest_empty_state_shares": {"O": 0.58, "Si": 0.3, "Hf": 0.0, "Ho": 0.1, "Gd": 0.02}, "threshold_shift_V": -0.439, "largest_force_left_eV_per_angstrom": 0.107, "dopants": {"Gd": {"effective_coordination_number": 6.23, "oxygen_bond_angstrom": 2.329, "share_of_its_oxygens_on_Si": 0.36, "share_of_its_oxygens_on_Hf": 0.64}, "Ho": {"effective_coordination_number": 5.06, "oxygen_bond_angstrom": 2.221, "share_of_its_oxygens_on_Si": 0.61, "share_of_its_oxygens_on_Hf": 0.39}}, "Si_O_Si_bridges": 43, "oxygens_on_one_Si": 11, "O_O_bonds": 0}, "structure_from_the_learned_potentials": {"cell_angstrom": [10.5, 10.5, 29.0], "elements": "O O O O Si O O Si O O O Si O O Si O O Si O O O O O O O O O O Si O Si O Si O O Si O Si O O O O Si O Si O O Si O O Si Si Si O O Si O O O O O Si Si O Si Si O Si Si Si O O O O O O O O O O Hf Hf Hf Hf Hf O Hf O O Hf Hf O O O O O O O O Hf O O O Hf Hf O Hf O O Hf Hf O Hf O O Hf O O O O O O Hf O O Hf Hf Hf O O Hf Hf Hf O Hf O O O O O O O O O Ho O O O O O O O O Gd Ho O Ho Gd Ho O Ho Ho O O", "tags": "01000010101100001000110010110110011101110110101010101000111111100011011021212121222121112212122222112212122111122221211112211211211122221111122111111111111111111111", "positions_angstrom": [[1.927, 1.31, 7.736], [8.27, 10.36, 13.925], [3.949, 4.829, 5.965], [0.362, 1.265, 5.615], [1.901, 1.433, 6.103], [4.692, 8.739, 5.481], [9.467, 8.467, 12.934], [2.369, 4.428, 6.095], [1.636, 1.923, 12.298], [0.579, 6.617, 7.539], [9.776, 6.342, 11.775], [4.937, 7.34, 13.377], [9.398, 4.539, 7.316], [5.057, 4.369, 8.166], [8.849, 8.543, 6.161], [2.846, 0.21, 5.589], [5.692, 7.053, 11.953], [0.757, 1.27, 8.853], [10.086, 7.746, 5.44], [2.122, 8.178, 5.96], [9.531, 1.275, 11.99], [9.754, 2.206, 15.438], [7.41, 8.107, 5.528], [7.438, 3.297, 8.541], [5.579, 2.591, 10.196], [5.612, 6.641, 6.775], [4.975, 7.794, 9.519], [1.762, 5.408, 11.623], [5.364, 5.053, 6.735], [10.216, 3.796, 11.995], [3.178, 2.019, 13.012], [6.166, 9.104, 7.599], [8.04, 3.655, 7.064], [4.216, 1.224, 11.972], [0.004, 5.171, 9.624], [8.671, 8.207, 9.302], [9.86, 1.13, 8.048], [9.575, 9.34, 14.457], [3.748, 3.447, 13.436], [0.474, 2.525, 9.917], [2.357, 2.89, 5.542], [9.587, 9.007, 10.204], [9.644, 6.892, 13.356], [6.804, 4.389, 6.254], [0.254, 2.325, 11.523], [1.598, 4.3, 7.551], [7.464, 7.396, 9.883], [5.981, 8.136, 6.291], [6.876, 0.731, 11.65], [1.528, 5.65, 5.34], [5.449, 1.115, 10.906], [9.491, 1.085, 6.461], [6.084, 3.847, 9.316], [8.904, 10.156, 6.009], [3.611, 9.394, 7.787], [0.962, 7.053, 6.022], [3.504, 6.408, 13.428], [1.997, 8.044, 11.96], [6.175, 5.232, 10.192], [1.158, 0.143, 9.908], [8.475, 5.893, 13.89], [8.032, 1.039, 12.773], [5.996, 6.847, 10.39], [8.875, 8.168, 7.735], [4.966, 9.235, 8.678], [0.256, 5.11, 8.054], [5.691, 6.641, 14.64], [0.202, 5.172, 11.218], [3.306, 9.262, 6.188], [2.06, 6.637, 12.662], [5.193, 10.466, 9.739], [8.444, 2.309, 6.241], [2.607, 6.563, 23.598], [2.569, 0.222, 19.959], [2.603, 1.314, 23.6], [2.586, 7.969, 19.688], [6.105, 9.003, 23.656], [6.131, 2.747, 19.63], [4.352, 1.354, 21.646], [0.816, 0.29, 17.986], [9.606, 5.192, 22.126], [4.356, 2.607, 23.23], [0.856, 7.856, 23.228], [9.641, 4.22, 18.216], [7.854, 7.856, 23.228], [4.278, 0.295, 18.004], [0.836, 6.908, 19.587], [7.925, 0.258, 18.095], [7.854, 1.356, 21.645], [0.856, 2.606, 23.229], [0.883, 1.654, 19.518], [2.606, 9.004, 23.66], [4.504, 5.548, 17.958], [0.857, 4.077, 21.84], [0.851, 1.355, 21.644], [2.606, 3.755, 23.658], [9.604, 6.56, 23.598], [7.853, 6.606, 21.643], [6.111, 5.446, 19.971], [2.628, 9.455, 18.242], [6.104, 6.563, 23.598], [9.606, 3.752, 23.651], [0.769, 8.146, 17.827], [2.608, 10.442, 22.131], [9.606, 9.45, 18.242], [6.105, 1.314, 23.6], [6.105, 5.192, 22.127], [7.943, 2.919, 17.786], [9.57, 5.444, 19.941], [7.811, 6.877, 19.55], [4.347, 1.657, 19.48], [7.855, 9.329, 21.84], [6.105, 10.443, 22.13], [9.606, 9.0, 23.651], [6.106, 3.754, 23.655], [7.891, 1.656, 19.554], [4.353, 6.604, 21.641], [9.523, 7.751, 15.128], [6.129, 8.011, 19.721], [6.489, 4.422, 15.979], [9.574, 5.143, 16.266], [4.355, 4.077, 21.841], [4.355, 7.854, 23.228], [4.385, 8.301, 17.91], [9.62, 2.747, 19.732], [7.856, 2.607, 23.229], [6.056, 9.518, 18.224], [6.121, 4.195, 18.143], [4.355, 9.327, 21.841], [2.676, 5.452, 19.929], [2.663, 4.269, 18.187], [4.396, 6.862, 19.487], [9.607, 10.442, 22.128], [0.859, 9.328, 21.842], [2.606, 5.192, 22.128], [7.855, 4.079, 21.839], [9.532, 10.002, 16.086], [4.351, 3.053, 17.792], [6.088, 0.228, 19.936], [9.564, 8.008, 19.717], [2.434, 9.604, 16.23], [9.606, 1.31, 23.601], [0.854, 6.603, 21.644], [0.866, 5.546, 18.133], [4.251, 10.084, 15.26], [9.638, 0.187, 19.962], [2.634, 2.756, 19.694], [6.199, 10.116, 16.227], [2.972, 1.173, 14.401], [2.54, 4.999, 16.182], [0.89, 3.045, 17.89], [7.826, 8.182, 17.759], [0.808, 6.505, 13.808], [0.852, 6.498, 16.148], [0.607, 9.615, 11.693], [4.619, 8.865, 13.594], [4.386, 4.751, 15.051], [7.611, 6.578, 15.987], [8.641, 3.863, 14.657], [7.767, 5.554, 18.03], [0.994, 0.873, 15.706], [7.916, 1.026, 15.989], [0.47, 10.075, 14.009], [7.518, 2.234, 13.724]]}, "structure_after_r2SCAN": {"cell_angstrom": [10.5, 10.5, 29.0], "elements": "O O O O Si O O Si O O O Si O O Si O O Si O O O O O O O O O O Si O Si O Si O O Si O Si O O O O Si O Si O O Si O O Si Si Si O O Si O O O O O Si Si O Si Si O Si Si Si O O O O O O O O O O Hf Hf Hf Hf Hf O Hf O O Hf Hf O O O O O O O O Hf O O O Hf Hf O Hf O O Hf Hf O Hf O O Hf O O O O O O Hf O O Hf Hf Hf O O Hf Hf Hf O Hf O O O O O O O O O Ho O O O O O O O O Gd Ho O Ho Gd Ho O Ho Ho O O", "tags": "01000010101100001000110010110110011101110110101010101000111111100011011021212121222121112212122222112212122111122221211112211211211122221111122111111111111111111111", "positions_angstrom": [[1.927, 1.31, 7.736], [8.335, 10.45, 13.738], [3.949, 4.829, 5.965], [0.362, 1.265, 5.615], [1.901, 1.433, 6.103], [4.692, 8.739, 5.481], [9.482, 8.593, 12.701], [2.369, 4.428, 6.095], [1.694, 2.114, 12.238], [0.579, 6.617, 7.539], [9.865, 6.484, 11.567], [4.955, 7.495, 13.25], [9.398, 4.539, 7.316], [5.057, 4.369, 8.166], [8.849, 8.543, 6.161], [2.846, 0.21, 5.589], [5.772, 7.124, 11.894], [0.757, 1.27, 8.853], [10.086, 7.746, 5.44], [2.122, 8.178, 5.96], [9.56, 1.367, 11.863], [9.901, 2.288, 15.077], [7.41, 8.107, 5.528], [7.438, 3.297, 8.541], [5.56, 2.621, 10.165], [5.612, 6.641, 6.775], [4.991, 7.786, 9.486], [1.816, 5.408, 11.479], [5.364, 5.053, 6.735], [10.211, 3.882, 11.979], [3.251, 2.178, 12.886], [6.166, 9.104, 7.599], [8.04, 3.655, 7.064], [4.229, 1.254, 11.906], [-0.036, 5.113, 9.59], [8.658, 8.318, 9.289], [9.86, 1.13, 8.048], [9.654, 9.458, 14.218], [3.898, 3.602, 13.194], [0.493, 2.555, 9.873], [2.357, 2.89, 5.542], [9.53, 9.252, 10.101], [9.699, 7.034, 13.15], [6.804, 4.389, 6.254], [0.289, 2.408, 11.479], [1.598, 4.3, 7.551], [7.506, 7.44, 9.869], [5.981, 8.136, 6.291], [6.905, 0.773, 11.528], [1.528, 5.65, 5.34], [5.454, 1.139, 10.844], [9.491, 1.085, 6.461], [6.093, 3.866, 9.308], [8.904, 10.156, 6.009], [3.611, 9.394, 7.787], [0.962, 7.053, 6.022], [3.552, 6.535, 13.25], [2.112, 8.062, 11.612], [6.231, 5.259, 10.158], [1.253, 0.179, 9.883], [8.526, 6.01, 13.613], [8.072, 1.124, 12.611], [6.046, 6.87, 10.346], [8.875, 8.168, 7.735], [4.966, 9.235, 8.678], [0.256, 5.11, 8.054], [5.697, 6.813, 14.522], [0.234, 5.22, 11.15], [3.306, 9.262, 6.188], [2.15, 6.71, 12.415], [5.191, 10.479, 9.704], [8.444, 2.309, 6.241], [2.778, 6.69, 23.18], [2.744, 0.332, 19.566], [2.774, 1.44, 23.183], [2.745, 8.053, 19.289], [6.276, 9.13, 23.239], [6.298, 2.843, 19.23], [4.523, 1.48, 21.229], [0.981, 0.382, 17.629], [9.777, 5.318, 21.709], [4.526, 2.733, 22.813], [1.027, 7.982, 22.811], [9.813, 4.325, 17.834], [8.025, 7.983, 22.811], [4.407, 0.407, 17.579], [0.982, 7.02, 19.209], [8.075, 0.354, 17.774], [8.025, 1.482, 21.228], [1.026, 2.732, 22.812], [1.052, 1.765, 19.127], [2.777, 9.13, 23.243], [4.708, 5.66, 17.529], [1.028, 4.204, 21.423], [1.022, 1.481, 21.227], [2.777, 3.881, 23.241], [9.775, 6.687, 23.181], [8.024, 6.732, 21.226], [6.272, 5.552, 19.569], [2.779, 9.547, 17.887], [6.274, 6.689, 23.181], [9.776, 3.878, 23.234], [0.9, 8.256, 17.494], [2.779, 10.568, 21.714], [9.755, 9.559, 17.912], [6.276, 1.44, 23.183], [6.276, 5.319, 21.71], [8.11, 3.006, 17.4], [9.736, 5.563, 19.552], [7.979, 6.984, 19.171], [4.51, 1.756, 19.075], [8.026, 9.455, 21.423], [6.276, 10.569, 21.713], [9.777, 9.127, 23.234], [6.277, 3.88, 23.238], [8.061, 1.784, 19.172], [4.524, 6.73, 21.224], [9.622, 7.856, 14.857], [6.29, 8.103, 19.339], [6.664, 4.51, 15.638], [9.764, 5.202, 15.902], [4.526, 4.203, 21.424], [4.526, 7.981, 22.811], [4.55, 8.417, 17.554], [9.792, 2.861, 19.326], [8.027, 2.733, 22.812], [6.224, 9.615, 17.871], [6.29, 4.297, 17.777], [4.526, 9.453, 21.424], [2.877, 5.553, 19.524], [2.814, 4.352, 17.823], [4.564, 6.958, 19.081], [9.778, 10.568, 21.711], [1.03, 9.455, 21.424], [2.777, 5.318, 21.711], [8.026, 4.205, 21.422], [9.655, 10.12, 15.814], [4.519, 3.165, 17.415], [6.214, 0.341, 19.539], [9.718, 8.119, 19.368], [2.562, 9.637, 15.89], [9.777, 1.436, 23.184], [1.025, 6.729, 21.226], [1.025, 5.62, 17.8], [4.374, 10.282, 15.053], [9.816, 0.317, 19.58], [2.801, 2.85, 19.298], [6.367, 10.236, 15.91], [3.067, 1.395, 14.313], [2.685, 5.072, 15.862], [1.063, 3.129, 17.495], [7.988, 8.295, 17.432], [0.879, 6.663, 13.53], [1.048, 6.619, 15.826], [0.679, 9.588, 11.54], [4.644, 9.028, 13.398], [4.548, 4.859, 14.825], [7.689, 6.682, 15.673], [8.813, 3.96, 14.314], [7.956, 5.628, 17.682], [1.102, 0.978, 15.421], [8.047, 1.171, 15.721], [0.567, 10.156, 13.741], [7.561, 2.328, 13.557]]}, "notes_on_the_results": {"known_limit": "Where our DFT code holds a lanthanide's 4f shell in the core, it uses pslibrary's PAW files with an added f projector. That projector was set by agreement with VASP, so a repeat in VASP isn't wholly independent. "}, "run_times": ["melt and quench of 2 cells with the learned potential PET-MAD, 64 runs (164 atoms): 2,476 to 5,236 s each on 4 vCPUs (AMD EPYC, Intel Xeon).", "r²SCAN relaxation in VASP, 128 runs (164 atoms): 1,748 to 6,874 s each on 16 vCPUs (AMD EPYC, Intel Xeon).", "HSE06 single point in VASP, 4 runs (164 atoms): 1,313 to 2,103 s each on 16 vCPUs (AMD EPYC, Intel Xeon)."]}